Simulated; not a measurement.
{"formula": "CoGa2Se4", "space_group": "P-3m1", "property": "one free layer's structure and bands, and the energy to peel it off the crystal", "method": {"name": "r²SCAN+rVV10", "program": "dft", "known_error": "Layers with moments or a Hubbard U are all but untested against measurement, and in our tests of r²SCAN+rVV10 on others its exfoliation energies lay within the wide scatter of measurements for three crystals and 35% under the one measurement for a fourth, and of gapless layers only graphene has been compared, whose work function it put 0.3 eV too low."}, "notes": ["The layer's values leave out spin–orbit coupling.", "The free layer keeps the order of spins that it has within the crystal, and no other was tried.", "r²SCAN can give a metal moments that the real one lacks, so the layer's may be false, and so may the bands that it has with them.", "The shortest contact between the crystal's layers is Se–Se.", "The layer was relaxed with about 14 Å of vacuum between its images, keeping its symmetry, and wasn't tested for distortions or unstable vibrations. Its cell is converged to about 0.3% by its stress, with any steps made between relaxations in fixed cells.", "The space group and the ground state are the bulk crystal's, as are the sizes of the errors in the later notes, though their warnings about the method hold for the layer too.", "The remaining notes are on the crystal's structure and ground state.", "Without a U, r²SCAN+rVV10 can turn an insulating sulfide or selenide with moments into a metal, as r²SCAN did GaV₄S₈ in our tests, though most such metals had no gap in HSE06 either.", "r²SCAN+rVV10 can give a metal moments that are too large, or that the real one lacks, and can choose the wrong order."], "caution": "The crystal's structure or ground state is in some doubt; see the notes after the results.", "values": {"exfoliation_energy_meV_per_Å2": 16.9, "exfoliation_energy_meV_per_atom": 30, "layer_band_gap_eV": 0.0, "layer_states_at_fermi_level_per_eV_per_atom": 0.16, "layer_gap_of_one_spin_eV": 1.43, "layer_work_function_eV": 4.41, "layer_magnetic_order": "ferromagnetic", "layer_net_moment_μB_per_formula_unit": 1.0, "layer_thickness_between_outermost_nuclei_Å": 9.35, "layer_strain_when_freed_percent": 0.0, "layer_spacing_in_the_crystal_Å": 12.63, "shortest_contact_between_layers_Å": 3.94}, "structure": {"free_layer": {"layer_group_in_its_standard_setting": "p-3m1", "cell": {"a": 3.76, "b": 3.76, "gamma": 120.0}, "columns": ["element", "x", "y", "height_Å", "moment_within_its_sphere_μB"], "atoms": [["Co", 0.0, 0.0, 0.0, 1.13], ["Ga", 0.3333, 0.6667, -3.538, 0.01], ["Ga", 0.6667, 0.3333, 3.538, 0.01], ["Se", 0.6667, 0.3333, -4.676, 0.01], ["Se", 0.3333, 0.6667, -1.176, -0.06], ["Se", 0.6667, 0.3333, 1.176, -0.06], ["Se", 0.3333, 0.6667, 4.676, 0.01]], "relaxed_in": "r²SCAN+rVV10"}, "bulk_crystal": {"cell": {"a": 3.76, "c": 12.634}, "sites": [["Co", "1a", 0, 0, 0], ["Ga", "2d", "1/3", "2/3", 0.2801], ["Se", "2d", "1/3", "2/3", 0.0931], ["Se", "2d", "1/3", "2/3", 0.6299]], "relaxed_in": "r²SCAN+rVV10", "starting_structure": "a calculated one, made by putting other elements into a structure from the Materials Project or the Crystallography Open Database and relaxing it with the learned potential PET-OMat"}}, "ground_state": {"method": "r²SCAN+rVV10", "program": "dft", "energy_above_hull_meV_per_atom": 31, "magnetic_order": "ferromagnetic", "kind_of_order_is_decided_in_this_method": false}, "notes_on_the_results": {"notes": ["The layer is a half-metal, whose Fermi level lies in the gap of one spin.", "The remaining notes are on the crystal's structure and ground state.", "The crystal lies 31 meV per atom above another structure of this formula, one built by analogy with a form of MnGa₂Se₄, in space group I-4.", "The magnetic order is undecided, since the lowest states are too close to rank with confidence.", "The Co ions lie on a symmetry axis and, by a rough count from the net moment, may have their d level partly filled, and no run started from a Jahn–Teller distortion that alternates from ion to ion. So r²SCAN+rVV10 could have missed a gap that needs such a distortion, or an order of the orbitals or charges."]}, "run_times": {"this_property": ["r²SCAN+rVV10 single point, 6 runs (7 atoms, spin-polarised): from 9 s (225 k-points, cell with vacuum) to 62 s (1,350 k-points) on 16 vCPUs (AMD EPYC), summing to 2.5 min.", "r²SCAN+rVV10 relaxation in a fixed cell, 2 runs (7 atoms, 225 k-points, spin-polarised, cell with vacuum): 12 s (4 steps) and 13 s (2 steps) on 16 vCPUs (AMD EPYC).", "r²SCAN+rVV10 single point with band energies, 2 runs (7 atoms, 225 k-points, spin-polarised, cell with vacuum): 13 s (bands at 45 k-points) and 16 s (bands at 109 k-points) on 16 vCPUs (AMD EPYC).", "Together these used 54 vCPU-minutes."]}}